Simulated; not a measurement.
{"material": "Eu on BAs(001)", "family": "semiconductors under one contact", "design": {"semiconductor": "BAs", "face": "(001)", "contact": "Eu"}, "name": "Eu on BAs(001)", "semiconductor": "BAs", "semiconductor_face": "(001)", "contact": "Eu", "contact_structure": "bcc", "contact_space_group": "Im-3m", "spin": "parallel moments", "terminating_element": null, "segregated_element": null, "method": "Periodic cells of alternating semiconductor and contact, each with two interfaces and its own orientation of the contact, which takes the strain. The learned potential PET-MAD chose each cell's endings and arrangement. Our DFT code then relaxed all but the semiconductor's middle in r²SCAN (PAW, 480 eV). A barrier joins r²SCAN's Fermi level to the bulk's HSE06 band edges through the electrostatic potential in that middle, with spin–orbit coupling in the valence edge. It and the interface energy are means of the cell's two interfaces. The interface energy is against the bulk semiconductor and the strained contact, whose strain energy is the learned potential's, at the chemical potentials given, which are in the middle of any range that is left free, and against the pure element for any added atoms. That with no reservoir has each cell at the potentials that favour it least, of those that the two crystals allow. A relaxation has settled once its forces are under 0.12 eV/Å and the next step promises under 0.03 eV, or once they are under 0.35 eV/Å and two steps have gained under 0.03 eV.", "check_against_measurements": {"summary": "The calculated electron barriers were compared with 84 published values, for cleanly laid metals and a few silicides on 16 semiconductors, and their difference between two semiconductors under one contact was 0.42 eV off (root mean square), or 0.38 eV without two partly finished cases. Diamond, SiC, GaN and ZnO were then set aside, as their barriers had been 0.6 to 1.2 eV off in separate checks of changing the contact, and on the other eleven it was 0.30 eV off, against 0.58 eV for predicting none, with barriers that were 0.16 eV too low on average, and nearly 0.4 eV on ZnS, ZnTe and CdTe. The difference between two contacts on one III–V crystal was worse than predicting none, and so was that between two nitrides or other such compounds on Si or Ge. On Ge, counting a later comparison, six of the seven contacts that were calculated under 0.35 eV measure 0.49 to 0.60. The ordered alloys, InAs, GaSb, AlSb, AlP, BP, BAs, BeTe, CdSe, the polar faces of CdS, compound contacts on any of these but Si and Ge, hole barriers, interface energies and the effect of changing the face are unchecked.", "properties": {"electron barrier": {"bar": "missed, with an error in a change of 0.42 eV, against a bar of 0.40 and 1.50 for predicting no change, once two partly finished cases are counted", "least_change_taken_as_resolved": "0.45 eV"}}, "failed": {"a barrier's change between two contacts on one III–V crystal": "an error in a change of 0.22 eV, against a bar of 0.40 and 0.17 for predicting no change", "a barrier's change between two nitrides or other such compounds on Si or Ge": "an error in a change of 0.36 eV, against a bar of 0.40 and 0.26 for predicting no change"}}, "notes": ["arsenic's chemical potential is against its layers as r²SCAN relaxed them, which lie much further apart than in grey arsenic", "every interface is clean and at 0 K; the search lets the outer 3 to 4 Å of each crystal mix, which for a reactive metal can take up most or all of the contact, as that may be only 11 Å thick", "the search is short and can miss the lowest arrangement, and the barriers have no image lowering or band bending", "the k-mesh is shifted to leave out the zone's centre, so states at a band's very edge aren't sampled; a negative barrier means that the Fermi level lies in the band, and its size is rough", "VASP supplied the band edges' small steps from the k-mesh to the true extrema, and the spin–orbit shift", "the learned potential was given Sr in place of Eu", "the learned potential has no spin; in r²SCAN the moments were set parallel and no other order was tried, though the real crystal may be antiferromagnetic or nonmagnetic"], "caution": "Some of these results are doubtful; see the notes after them.", "electron_barrier_eV": 1.12, "hole_barrier_eV": 0.64, "hse06_band_gap_eV": 1.76, "interface_energy_J_per_m2": -2.44, "interface_energy_with_no_reservoir_J_per_m2": -2.32, "values_are": "means over the cells", "cells_without_a_result": 0, "barrier_standard_error_eV": 0.14, "barrier_standard_error_is": "from the 0.14 eV by which such a contact's cells usually scatter", "chemical_potentials_against_the_elements_eV": {"B": -0.1, "As": -0.1, "Eu": 0.0}, "cells": [{"contact_face": "(110)", "contact_strains_percent": [5.4, -6.8], "area_angstrom2": 68.7, "formula": "As70B60Eu25", "electron_barrier_eV": 1.12, "hole_barrier_eV": 0.64, "interface_energy_J_per_m2": -2.44, "k_mesh": [4, 4, 1], "largest_force_eV_per_angstrom": 0.477, "relaxation_settled": false, "thickest_mixed_layer_angstrom": 2.8, "contact_atoms": 25, "contact_atoms_over_3.6_angstrom_from_the_semiconductors": 5, "structure_from_the_learned_potential": {"lattice_angstrom": [[3.384, 6.769, 0.0], [-6.769, 6.769, 0.0], [-3.966, 1.636, 43.292]], "species": ["As", "As", "Eu", "Eu", "Eu", "Eu", "Eu", "As", "As", "As", "As", "As", "As", "B", "B", "B", "B", "B", "B", "As", "As", "As", "As", "As", "As", "B", "B", "B", "B", "B", "B", "As", "As", "As", "As", "As", "As", "B", "B", "B", "B", "B", "B", "As", "As", "As", "As", "As", "As", "B", "B", "B", "B", "B", "B", "As", "As", "As", "As", "As", "As", "B", "B", "B", "B", "B", "B", "As", "As", "As", "As", "As", "As", "B", "B", "B", "B", "B", "B", "As", "As", "As", "As", "As", "As", "B", "B", "B", "B", "B", "B", "As", "As", "As", "As", "As", "As", "B", "B", "B", "B", "B", "B", "As", "As", "As", "As", "As", "As", "B", "B", "B", "B", "B", "B", "As", "As", "As", "As", "As", "As", "B", "B", "B", "B", "B", "B", "As", "As", "As", "As", "As", "As", "Eu", "Eu", "Eu", "Eu", "Eu", "As", "As", "Eu", "Eu", "Eu", "Eu", "Eu", "Eu", "Eu", "Eu", "Eu", "Eu", "Eu", "Eu", "Eu", "Eu", "Eu"], "cartesian_positions_angstrom": [[0.969, 7.86, -15.407], [1.642, 3.37, -15.394], [-3.394, 7.778, -13.883], [-0.014, 10.198, -13.796], [-0.103, 5.604, -13.632], [-3.284, 11.622, -13.426], [-0.112, 1.765, -13.281], [-5.051, 6.749, -11.489], [-1.66, 3.54, -11.429], [-1.684, 7.101, -11.374], [-1.745, 9.76, -11.356], [1.709, 6.453, -11.329], [1.678, 3.641, -11.317], [0.02, 10.132, -10.227], [-3.403, 6.811, -10.206], [-3.338, 13.496, -10.194], [-0.03, 3.426, -10.151], [-0.001, 6.772, -10.159], [-3.392, 10.145, -10.125], [-3.396, 5.081, -9.027], [0.001, 1.688, -8.998], [0.056, 8.472, -8.974], [-3.433, 8.452, -8.943], [-3.332, 11.843, -8.944], [-0.038, 5.095, -8.933], [-1.686, 8.464, -7.805], [1.698, 5.085, -7.786], [-1.725, 5.076, -7.778], [-1.67, 1.693, -7.771], [-5.047, 5.084, -7.768], [-5.101, 8.458, -7.762], [-1.701, 6.775, -6.59], [-1.68, 10.153, -6.589], [1.685, 3.39, -6.582], [1.701, 6.771, -6.579], [-1.693, 3.387, -6.58], [-5.077, 6.77, -6.569], [-6.768, 6.767, -5.376], [-0.002, 3.392, -5.381], [-0.002, 6.768, -5.391], [-3.383, 3.38, -5.382], [-3.383, 6.777, -5.38], [-3.382, 10.154, -5.391], [0.0, 1.696, -4.188], [0.0, 5.081, -4.188], [-0.0, 8.459, -4.189], [-3.383, 5.078, -4.19], [-3.383, 8.466, -4.187], [-3.384, 11.844, -4.188], [-5.077, 5.077, -2.992], [-5.077, 8.461, -2.992], [1.692, 5.077, -2.992], [-1.692, 1.692, -2.992], [-1.692, 5.077, -2.992], [-1.692, 8.461, -2.992], [-5.077, 6.769, -1.795], [-5.077, 10.154, -1.795], [1.692, 6.769, -1.795], [-1.692, 3.384, -1.795], [-1.692, 6.769, -1.795], [-1.692, 10.154, -1.795], [-3.384, 3.384, -0.598], [-3.384, 6.769, -0.598], [-3.384, 10.154, -0.598], [-6.769, 6.769, -0.598], [0.0, 3.384, -0.598], [0.0, 6.769, -0.598], [-3.384, 5.077, 0.598], [-3.384, 8.461, 0.598], [-3.384, 11.846, 0.598], [0.0, 1.692, 0.598], [0.0, 5.077, 0.598], [0.0, 8.461, 0.598], [-1.692, 1.692, 1.795], [-1.692, 5.077, 1.795], [-1.692, 8.461, 1.795], [-5.077, 5.077, 1.795], [-5.077, 8.461, 1.795], [1.692, 5.077, 1.795], [-1.692, 3.384, 2.992], [-1.692, 6.769, 2.992], [-1.692, 10.154, 2.992], [-5.077, 6.769, 2.992], [-5.077, 10.154, 2.992], [1.692, 6.769, 2.992], [-6.769, 6.769, 4.188], [-0.001, 3.384, 4.187], [-0.001, 6.769, 4.188], [-3.385, 3.385, 4.187], [-3.386, 6.768, 4.189], [-3.385, 10.152, 4.187], [0.0, 1.692, 5.384], [0.002, 5.076, 5.383], [0.005, 8.463, 5.384], [-3.385, 5.075, 5.384], [-3.388, 8.461, 5.385], [-3.386, 11.844, 5.384], [-1.691, 8.46, 6.571], [-1.691, 5.062, 6.578], [-5.079, 5.083, 6.578], [1.692, 5.076, 6.584], [-5.083, 8.473, 6.586], [1.698, 8.449, 6.586], [-1.686, 6.76, 7.756], [-1.698, 10.155, 7.766], [-5.087, 6.783, 7.776], [-1.681, 3.365, 7.783], [1.699, 6.756, 7.79], [1.683, 3.398, 7.795], [-3.378, 6.793, 8.934], [-0.001, 10.12, 8.949], [-0.008, 6.724, 8.967], [-3.385, 10.191, 8.973], [0.004, 0.012, 9.008], [-0.005, 3.377, 9.023], [-3.384, 5.08, 10.064], [-0.014, 8.396, 10.131], [-3.384, 8.5, 10.122], [-3.378, 11.872, 10.206], [-0.012, 5.064, 10.228], [0.006, 1.69, 10.236], [-5.001, 5.08, 11.324], [-1.703, 8.462, 11.32], [-1.78, 5.089, 11.36], [1.637, 8.428, 11.379], [-5.019, 8.469, 11.403], [1.695, 5.075, 11.433], [-1.418, 10.153, 12.497], [-2.121, 3.373, 12.523], [-4.682, 6.729, 12.568], [-2.072, 6.82, 12.568], [-4.874, 10.148, 12.637], [1.636, 6.767, 12.68], [0.124, 1.634, 14.296], [-0.256, 5.028, 14.242], [-3.123, 11.448, 14.73], [-0.21, 8.684, 14.852], [-3.382, 6.786, 15.555], [-2.35, 9.377, 16.88], [-6.074, 6.984, 16.887], [1.698, 5.926, 18.229], [-4.745, 8.876, 18.796], [-1.575, 11.552, 18.89], [-1.508, 7.323, 18.972], [-1.541, 3.158, 18.19], [0.16, 4.632, 21.862], [0.12, 0.574, 22.064], [-3.216, 10.106, 22.481], [-3.24, 6.051, 22.49], [0.149, 8.728, 22.225], [-1.512, 3.4, 25.449], [1.842, 6.033, 25.576], [-4.999, 8.69, 25.762], [-1.454, 11.43, 26.116], [-1.584, 7.443, 26.061]]}, "structure_relaxed_in_r2scan": {"lattice_angstrom": [[3.384, 6.769, 0.0], [-6.769, 6.769, 0.0], [-3.462, 2.001, 41.459]], "species": ["As", "As", "Eu", "Eu", "Eu", "Eu", "Eu", "As", "As", "As", "As", "As", "As", "B", "B", "B", "B", "B", "B", "As", "As", "As", "As", "As", "As", "B", "B", "B", "B", "B", "B", "As", "As", "As", "As", "As", "As", "B", "B", "B", "B", "B", "B", "As", "As", "As", "As", "As", "As", "B", "B", "B", "B", "B", "B", "As", "As", "As", "As", "As", "As", "B", "B", "B", "B", "B", "B", "As", "As", "As", "As", "As", "As", "B", "B", "B", "B", "B", "B", "As", "As", "As", "As", "As", "As", "B", "B", "B", "B", "B", "B", "As", "As", "As", "As", "As", "As", "B", "B", "B", "B", "B", "B", "As", "As", "As", "As", "As", "As", "B", "B", "B", "B", "B", "B", "As", "As", "As", "As", "As", "As", "B", "B", "B", "B", "B", "B", "As", "As", "As", "As", "As", "As", "Eu", "Eu", "Eu", "Eu", "Eu", "As", "As", "Eu", "Eu", "Eu", "Eu", "Eu", "Eu", "Eu", "Eu", "Eu", "Eu", "Eu", "Eu", "Eu", "Eu", "Eu"], "cartesian_positions_angstrom": [[-0.171, 8.408, -15.356], [1.789, 3.538, -15.332], [-2.993, 8.262, -13.75], [0.027, 11.055, -13.513], [-0.004, 5.683, -13.462], [-3.431, 11.787, -13.073], [0.022, 1.819, -13.43], [-5.01, 6.712, -11.463], [-1.681, 3.096, -11.323], [-1.716, 6.934, -11.364], [-1.722, 9.938, -11.361], [1.704, 7.101, -11.362], [1.654, 3.35, -11.41], [-0.017, 10.097, -10.176], [-3.39, 6.788, -10.183], [-3.342, 13.557, -10.213], [0.016, 3.339, -10.154], [-0.005, 6.798, -10.191], [-3.419, 10.134, -10.189], [-3.382, 5.066, -9.008], [0.04, 1.674, -8.927], [-0.014, 8.446, -8.918], [-3.411, 8.458, -8.943], [-3.388, 11.843, -9.004], [0.003, 5.076, -9.01], [-1.711, 8.458, -7.757], [1.693, 5.075, -7.794], [-1.691, 5.074, -7.799], [-1.68, 1.676, -7.764], [-5.077, 5.074, -7.798], [-5.07, 8.454, -7.734], [-1.7, 6.758, -6.578], [-1.694, 10.156, -6.579], [1.693, 3.391, -6.573], [1.694, 6.755, -6.574], [-1.686, 3.386, -6.586], [-5.074, 6.755, -6.57], [-6.768, 6.759, -5.379], [0.0, 3.388, -5.381], [-0.002, 6.762, -5.386], [-3.381, 3.384, -5.388], [-3.385, 6.76, -5.378], [-3.383, 10.158, -5.38], [-0.0, 1.69, -4.189], [-0.001, 5.076, -4.184], [0.001, 8.459, -4.192], [-3.384, 5.072, -4.185], [-3.384, 8.46, -4.189], [-3.384, 11.844, -4.182], [-5.077, 5.077, -2.992], [-5.077, 8.461, -2.992], [1.692, 5.077, -2.992], [-1.692, 1.692, -2.992], [-1.692, 5.077, -2.992], [-1.692, 8.461, -2.992], [-5.077, 6.769, -1.795], [-5.077, 10.154, -1.795], [1.692, 6.769, -1.795], [-1.692, 3.384, -1.795], [-1.692, 6.769, -1.795], [-1.692, 10.154, -1.795], [-3.384, 3.384, -0.598], [-3.384, 6.769, -0.598], [-3.384, 10.154, -0.598], [-6.769, 6.769, -0.598], [0.0, 3.384, -0.598], [0.0, 6.769, -0.598], [-3.384, 5.077, 0.598], [-3.384, 8.461, 0.598], [-3.384, 11.846, 0.598], [0.0, 1.692, 0.598], [0.0, 5.077, 0.598], [0.0, 8.461, 0.598], [-1.692, 1.692, 1.795], [-1.692, 5.077, 1.795], [-1.692, 8.461, 1.795], [-5.077, 5.077, 1.795], [-5.077, 8.461, 1.795], [1.692, 5.077, 1.795], [-1.692, 3.384, 2.992], [-1.692, 6.769, 2.992], [-1.692, 10.154, 2.992], [-5.077, 6.769, 2.992], [-5.077, 10.154, 2.992], [1.692, 6.769, 2.992], [-6.768, 6.768, 4.192], [-0.001, 3.384, 4.191], [-0.001, 6.768, 4.191], [-3.384, 3.384, 4.19], [-3.385, 6.769, 4.192], [-3.384, 10.154, 4.19], [-0.0, 1.692, 5.392], [-0.0, 5.075, 5.39], [0.003, 8.461, 5.389], [-3.386, 5.075, 5.388], [-3.387, 8.464, 5.39], [-3.386, 11.845, 5.391], [-1.691, 8.463, 6.58], [-1.694, 5.065, 6.586], [-5.077, 5.083, 6.588], [1.691, 5.075, 6.591], [-5.081, 8.473, 6.595], [1.696, 8.45, 6.595], [-1.689, 6.764, 7.766], [-1.696, 10.157, 7.78], [-5.085, 6.783, 7.787], [-1.684, 3.367, 7.793], [1.698, 6.755, 7.8], [1.684, 3.399, 7.806], [-3.378, 6.795, 8.953], [-0.002, 10.122, 8.968], [-0.01, 6.724, 8.975], [-3.383, 10.193, 8.99], [0.006, 0.009, 9.016], [-0.006, 3.377, 9.029], [-3.378, 5.082, 10.097], [-0.011, 8.392, 10.154], [-3.386, 8.505, 10.155], [-3.375, 11.874, 10.233], [-0.012, 5.066, 10.239], [0.004, 1.687, 10.245], [-4.995, 5.082, 11.362], [-1.7, 8.46, 11.35], [-1.772, 5.085, 11.393], [1.648, 8.416, 11.406], [-5.032, 8.48, 11.432], [1.69, 5.079, 11.464], [-1.404, 10.147, 12.518], [-2.067, 3.355, 12.538], [-4.706, 6.746, 12.591], [-2.056, 6.814, 12.584], [-4.94, 10.158, 12.664], [1.643, 6.765, 12.709], [0.114, 1.649, 14.345], [-0.276, 5.044, 14.26], [-3.074, 11.476, 14.649], [-0.155, 8.675, 14.802], [-3.421, 6.906, 15.511], [-2.299, 9.41, 16.764], [-6.064, 7.034, 17.048], [1.696, 5.416, 17.624], [-4.391, 8.839, 18.848], [-1.274, 11.516, 18.601], [-1.293, 7.06, 18.477], [-1.327, 2.672, 17.833], [0.044, 4.256, 21.083], [-0.12, 0.312, 20.876], [-3.121, 10.474, 22.206], [-3.104, 6.296, 21.858], [0.028, 8.778, 21.39], [-1.772, 3.099, 24.427], [1.252, 5.736, 24.682], [-5.384, 8.581, 24.338], [-1.281, 12.067, 25.054], [-1.68, 8.261, 24.889]]}}], "notes_on_the_results": {"notes": ["in cell 1 the two interfaces together are rich in the semiconductor's anions, as the search could choose among a face's endings and add atoms; a real contact with fewer to draw on could have another barrier", "the relaxation of cell 1 stopped before it had settled, so those values aren't a fully relaxed interface's", "in its cell the two crystals have mixed, so the interface isn't abrupt: the barrier there is that of the mixed layer found, and not of the contact's own crystal and face, and the interface energy includes the heat of that reaction, as far as this thin cell and short search let it go", "the search could add or remove atoms at the chemical potentials given, as if from a reservoir, and the interface energy includes what that gained; had the two crystals been their only source, with pure elements left over, the same cells would give −2.32 J/m², or less if those elements reacted in turn", "the learned potential has this contact's own cell up to 8% from r²SCAN's, so its choice of cells, and the strain energy that the interface energy rests on, are less sure"]}, "run_times": ["structure search with the learned potential PET-MAD (155 atoms): 582 s on 16 vCPUs (AMD EPYC).", "r²SCAN relaxation in our DFT code (155 atoms): 4,753 s on 16 vCPUs (Intel Xeon).", "r²SCAN single point in our DFT code (155 atoms): 1,741 s on 60 vCPUs (AMD EPYC)."]}